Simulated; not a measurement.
{"material": "I4₁md NbP(101) on Pbcn W₂C(111)", "family": "joints between two conductors", "design": {"substrate": "W2C", "film": "NbP", "fit": 1}, "method": "One abrupt interface between two stoichiometric slabs in vacuum, at 0 K, with the film strained to the substrate. Indices are on the axes of each space group's standard setting. Each crystal was relaxed beforehand in r²SCAN+rVV10 in VASP. The learned potential PET-MAD ranked its faces and endings, and with D3 chose the arrangement, and but for magnetic metals and some other magnets set the film's thinning and inner displacements and each slab's far face, which DFT holds as they are. r²SCAN+rVV10 in our DFT code (PAW, 480 eV, dipole correction) relaxed up to 6 Å on each side of the interface, and the same atoms of each slab alone, for up to three pairs of endings. The values are those of the pair with the highest work of separation less the cost of its two cuts, which is the potential's less what the bare slabs gain in DFT.", "check_against_measurements": {"summary": "The works were compared with published values for 30 pairs. The 6 pairs of solid elements, whose values rest on estimated surface energies, were 0.27 J/m² off (root mean square), but the 24 of a metal on a carbide, nitride or boride, mostly measured as liquid drops and then raised by 28% (the median by which the solid metals' calculated surface energies exceed their liquids' measured surface tensions), were 1.3 J/m² too high on average, and their differences hardly beat predicting none (1.15 against 1.26 J/m²). The work functions of 41 faces, nearly all of elements, were 0.31 eV off, and 0.11 eV too low on average. Works between other compounds, and the distance, are unchecked. About a fifth of the library was added after this comparison: most of its magnets, ordered alloys and semimetals, every crystal of over 24 atoms, and those with Pr, Nd or a noble gas.", "properties": {"work of separation": {"bar": "missed, with an error in a change of 1.18 J/m², against a bar of 0.45 and 1.44 for predicting no change", "least_change_taken_as_resolved": "1.45 J/m²"}, "contact potential": {"bar": "missed, with an error in a change of 0.41 eV, against a bar of 0.30 and 0.82 for predicting no change", "least_change_taken_as_resolved": "0.45 eV"}}}, "warnings": ["Nothing tests how far the two crystals would react in time, or whether this interface could be grown. Other faces, endings or oxygen contents can give very different values."], "substrate": {"formula": "W2C", "space_group": "Pbcn", "lattice_lengths_A": [4.705, 6.063, 5.194], "face": "(111)", "cells_in_the_ending": 1, "outer_planes_before_relaxing": "W₂, W₂ at 0.9 Å, WC₂ at 1.3 Å, WC₂ at 1.9 Å", "on_the_relaxed_bare_face": "each element's outermost atom lies at a depth of 0.0 Å for W and 0.8 Å for C", "bare_work_function_eV": 4.44}, "film": {"formula": "NbP", "space_group": "I4_1md", "lattice_lengths_A": [3.334, 3.334, 11.399], "face": "(101)", "cells_in_the_ending": 1, "outer_planes_before_relaxing": "P, P at 0.8 Å, Nb at 1.3 Å, Nb at 2.1 Å", "on_the_relaxed_bare_face": "each element's outermost atom lies at a depth of 0.0 Å for P and 1.3 Å for Nb", "note": "The lattice lengths are the unstrained crystal's, and the bare levels the strained film's.", "bare_work_function_eV": 5.59}, "fit": "5 cells of NbP(101) on 2 of W₂C(111), with [13-1] along [1-10], in 98.0 Å² and 176 atoms; the film is strained by +3.7% and −4.5% in the plane and +0.8% along its normal", "values": {"work_of_separation_J_per_m2": 4.08, "shortest_distance_across_A": 2.34, "contact_potential_eV": 1.15}, "standard_errors": {"work_of_separation_J_per_m2": 0.12, "contact_potential_eV": 0.51, "shortest_distance_across_A": 0.02}, "definitions": {"work_of_separation_J_per_m2": "The energy to part the interface into two relaxed slabs, with the film still strained.", "shortest_distance_across_A": "The shortest distance between an atom of the substrate and one of the film.", "contact_potential_eV": "The film's work function less the substrate's, on the bare faces that join.", "standard_errors": "Rough allowances for tied endings, a field in a slab, charge in r²SCAN's bands or a semimetal's gap on the k-mesh. They aren't statistical, and leave out the method's own error."}, "search": ["the learned potential PET-MAD, with D3's dispersion, relaxed 96 placings of 6 pairs of endings, and has a work of separation of 4.09 J/m² for this one", "W₂C ends, before relaxing and in one cell of its face, in W₂, W₂ at 0.9 Å, WC₂ at 1.3 Å, WC₂ at 1.9 Å", "NbP ends, before relaxing and in one cell of its face, in P, P at 0.8 Å, Nb at 1.3 Å, Nb at 2.1 Å"], "other_endings": ["in the same DFT with NbP ending in P, Nb at 0.5 Å, Nb at 1.3 Å, P at 2.4 Å, which ranks 0.07 J/m² behind: contact potential +0.13 eV and work of separation 3.83 J/m², with a bare work function of 4.57 eV for NbP and P–W nearest across (its joined cell's furthest atom, of P, moved 0.51 Å)", "in the same DFT with W₂C ending in W, W₂ at 0.7 Å, WC₂ at 1.1 Å, WC₂ at 1.7 Å (the cut goes through a plane of W₂, and leaves it partly filled, with W) and NbP ending in P, Nb at 0.5 Å, Nb at 1.3 Å, P at 2.4 Å, which ranks 0.20 J/m² behind: contact potential +0.29 eV and work of separation 3.70 J/m², with a bare work function of 4.27 eV for W₂C, a bare work function of 4.57 eV for NbP and Nb–C nearest across (its joined cell's furthest atom, of P, moved 0.48 Å)", "another pair of endings ties with the first, in this ranking or in the potential's alone, so its values could have come first"], "bonding": "shortest distance across 2.34 Å (P–W, the film's atom first); contacts within 1.17 times their covalent radii and 0.7 Å of both atoms' shortest: P–W 22.4 per nm² at 2.34–3.09 Å, Nb–W 2.0 per nm² at 2.78–2.81 Å", "structure": {"cell_A": [[-3.158, 6.994, 0.0], [-10.858, -6.994, 0.0], [0.0, 0.0, 38.4]], "symbols": "W W C C W W C C W W W W W W C C W W C C W W W W W W C C W W C C W W W W W W C C W W C C W W W W W W C C W W C C W W W W W W C C W W C C W W W W W W C C W W C C W W W W W W C C W W C C W W W W Nb Nb P P Nb Nb P P Nb Nb P P Nb Nb P P Nb Nb P P Nb Nb P P Nb Nb P P Nb Nb P P Nb Nb P P Nb Nb P P Nb Nb P P Nb Nb P P Nb Nb P P Nb Nb P P Nb Nb P P Nb Nb P P Nb Nb P P Nb Nb P P Nb Nb P P Nb Nb P P", "substrate_atoms": 96, "positions_from_the_learned_potential_A": [[-5.26, 3.14, 7.39], [-3.0, 1.18, 7.59], [-6.58, 4.69, 7.47], [-5.06, 1.04, 7.32], [-7.06, 0.94, 7.98], [-4.82, -0.95, 8.12], [-1.52, 2.45, 8.14], [-3.06, 5.86, 8.13], [-1.97, -1.15, 8.48], [-2.98, 3.86, 8.72], [-7.14, 3.54, 9.23], [-4.85, 1.66, 9.54], [-1.97, 1.38, 10.1], [-2.92, 6.45, 10.32], [-3.41, 2.84, 10.53], [-1.85, -0.7, 10.53], [-3.94, -0.83, 10.73], [-4.83, 4.26, 11.09], [-5.35, 0.64, 11.32], [-6.92, 4.14, 11.29], [-2.0, 4.03, 11.53], [-6.81, 2.1, 11.78], [-3.89, 1.78, 12.31], [-1.73, -0.08, 12.55], [-5.82, -0.4, 13.08], [-3.6, -2.31, 13.34], [-7.28, 1.05, 13.54], [-5.7, -2.46, 13.54], [-3.94, 4.44, 13.75], [-1.69, 2.52, 14.07], [-2.2, -1.12, 14.36], [-3.77, 2.41, 14.32], [-5.86, 2.23, 14.54], [-3.65, 0.35, 14.77], [-0.73, 0.02, 15.35], [-5.55, -1.85, 15.53], [-5.8, 4.85, 16.16], [-3.54, 3.04, 16.32], [-4.07, -0.68, 16.57], [-5.67, 2.83, 16.59], [-7.77, 2.63, 16.76], [-5.59, 0.74, 16.96], [-2.26, 4.2, 17.37], [-0.63, 0.64, 17.39], [-2.67, 0.64, 17.43], [-3.63, 5.62, 18.1], [-4.76, -1.65, 18.25], [-4.99, 2.78, 18.62], [-9.11, -3.85, 7.39], [-10.0, 1.18, 7.59], [-10.43, -2.3, 7.47], [-12.07, 1.04, 7.32], [-10.91, -6.05, 7.98], [-11.83, -0.95, 8.12], [-8.53, 2.45, 8.14], [-6.91, -1.14, 8.13], [-8.98, -1.15, 8.48], [-6.83, -3.13, 8.72], [-10.99, -3.45, 9.23], [-8.7, -5.33, 9.54], [-8.97, 1.38, 10.1], [-6.77, -0.54, 10.32], [-7.26, -4.15, 10.53], [-8.86, -0.7, 10.53], [-10.95, -0.83, 10.73], [-8.68, -2.73, 11.09], [-12.35, 0.64, 11.32], [-10.77, -2.86, 11.29], [-5.85, -2.97, 11.53], [-10.66, -4.9, 11.78], [-10.9, 1.78, 12.31], [-8.74, -0.08, 12.55], [-12.83, -0.38, 13.08], [-10.62, -2.32, 13.34], [-11.13, -5.94, 13.56], [-12.71, -2.44, 13.55], [-7.8, -2.59, 13.77], [-8.69, 2.51, 14.14], [-9.23, -1.12, 14.31], [-7.64, -4.59, 14.37], [-9.73, -4.74, 14.58], [-10.67, 0.36, 14.81], [-7.76, -0.02, 15.3], [-12.6, -1.8, 15.54], [-9.69, -2.15, 16.1], [-7.45, -4.08, 16.43], [-11.12, -0.66, 16.59], [-9.55, -4.21, 16.61], [-11.66, -4.29, 16.89], [-12.62, 0.73, 17.13], [-6.02, -2.99, 17.38], [-7.56, 0.6, 17.35], [-9.58, 0.44, 17.59], [-7.45, -1.51, 17.7], [-11.63, -1.72, 18.28], [-9.52, -3.61, 18.6], [-5.29, -2.23, 31.08], [-5.23, 3.04, 30.37], [-7.74, 2.56, 30.12], [-4.84, 1.02, 29.02], [-7.4, 4.18, 28.11], [-4.47, 2.64, 27.19], [-6.92, 2.13, 26.74], [-3.93, 0.54, 25.91], [-6.53, 3.72, 24.83], [-3.58, 2.19, 24.03], [-6.02, 1.65, 23.52], [-4.61, -2.72, 22.79], [-5.69, 3.27, 21.66], [-5.88, -3.77, 20.99], [-5.26, 1.11, 20.25], [-7.0, 3.64, 19.6], [-9.99, 1.97, 31.08], [-6.77, 0.24, 30.37], [-9.28, -0.23, 30.12], [-6.38, -1.78, 29.02], [-8.94, 1.38, 28.11], [-6.01, -0.16, 27.19], [-8.46, -0.67, 26.74], [-5.47, -2.25, 25.91], [-8.07, 0.92, 24.83], [-5.11, -0.62, 24.04], [-7.55, -1.15, 23.51], [-9.36, 1.48, 22.73], [-7.26, 0.5, 21.63], [-10.53, 0.31, 20.79], [-6.73, -1.47, 20.12], [-8.56, 1.29, 19.66], [-11.53, -0.83, 31.08], [-8.31, -2.56, 30.37], [-10.82, -3.03, 30.12], [-7.92, -4.58, 29.02], [-10.48, -1.42, 28.11], [-7.54, -2.96, 27.19], [-10.0, -3.47, 26.74], [-10.17, 1.94, 25.91], [-9.61, -1.87, 24.83], [-6.68, -3.43, 24.03], [-9.13, -3.96, 23.46], [-10.85, -1.29, 22.69], [-8.76, -2.3, 21.61], [-12.19, -2.39, 20.91], [-8.19, -4.39, 20.36], [-9.39, -1.37, 19.3], [-2.21, 3.37, 31.08], [-9.85, -5.36, 30.37], [-1.5, 1.16, 30.12], [-12.62, -0.38, 29.02], [-12.02, -4.21, 28.11], [-9.08, -5.76, 27.19], [-0.68, 0.73, 26.74], [-11.71, -0.85, 25.91], [-11.15, -4.67, 24.83], [-11.38, 0.77, 24.02], [-10.65, -6.72, 23.42], [-1.56, 2.87, 22.68], [-10.35, -5.07, 21.46], [-2.8, 1.75, 20.74], [-13.0, -0.12, 19.92], [-11.74, -4.29, 19.39], [-3.75, 0.57, 31.08], [-3.69, 5.83, 30.37], [-3.04, -1.63, 30.12], [-3.3, 3.82, 29.02], [-2.7, -0.02, 28.11], [-2.93, 5.43, 27.19], [-5.38, 4.93, 26.74], [-2.39, 3.34, 25.91], [-1.83, -0.48, 24.83], [-12.9, -2.02, 24.0], [-4.47, 4.49, 23.47], [-3.05, 0.15, 22.7], [-4.16, 6.12, 21.51], [-4.31, -1.11, 20.97], [-3.72, 4.05, 20.21], [-2.49, -0.48, 19.48]], "relaxed_positions_A": [[-5.26, 3.14, 7.39], [-3.0, 1.18, 7.59], [-6.58, 4.69, 7.47], [-5.06, 1.04, 7.32], [-7.06, 0.94, 7.98], [-4.82, -0.95, 8.12], [-1.52, 2.45, 8.14], [-3.06, 5.86, 8.13], [-1.97, -1.15, 8.48], [-2.98, 3.86, 8.72], [-7.14, 3.54, 9.23], [-4.85, 1.66, 9.54], [-1.97, 1.38, 10.1], [-2.92, 6.45, 10.32], [-3.41, 2.84, 10.53], [-1.85, -0.7, 10.53], [-3.94, -0.83, 10.73], [-4.83, 4.26, 11.09], [-5.35, 0.64, 11.32], [-6.92, 4.14, 11.29], [-2.0, 4.03, 11.53], [-6.81, 2.1, 11.78], [-3.89, 1.78, 12.31], [-1.73, -0.08, 12.55], [-5.82, -0.37, 13.1], [-3.62, -2.32, 13.33], [-7.29, 1.06, 13.55], [-5.71, -2.45, 13.54], [-3.94, 4.45, 13.76], [-1.69, 2.53, 14.08], [-2.21, -1.11, 14.36], [-3.77, 2.41, 14.31], [-5.87, 2.26, 14.55], [-3.67, 0.35, 14.8], [-0.72, 0.02, 15.35], [-5.55, -1.84, 15.54], [-5.81, 4.88, 16.15], [-3.55, 3.02, 16.31], [-4.09, -0.67, 16.62], [-5.65, 2.86, 16.61], [-7.74, 2.67, 16.72], [-5.61, 0.78, 16.95], [-2.28, 4.23, 17.36], [-0.63, 0.65, 17.38], [-2.68, 0.66, 17.48], [-3.56, 5.67, 18.22], [-4.75, -1.67, 18.28], [-4.89, 2.72, 18.66], [-9.11, -3.85, 7.39], [-10.0, 1.18, 7.59], [-10.43, -2.3, 7.47], [-12.07, 1.04, 7.32], [-10.91, -6.05, 7.98], [-11.83, -0.95, 8.12], [-8.53, 2.45, 8.14], [-6.91, -1.14, 8.13], [-8.98, -1.15, 8.48], [-6.83, -3.13, 8.72], [-10.99, -3.45, 9.23], [-8.7, -5.33, 9.54], [-8.97, 1.38, 10.1], [-6.77, -0.54, 10.32], [-7.26, -4.15, 10.53], [-8.86, -0.7, 10.53], [-10.95, -0.83, 10.73], [-8.68, -2.73, 11.09], [-12.35, 0.64, 11.32], [-10.77, -2.86, 11.29], [-5.85, -2.97, 11.53], [-10.66, -4.9, 11.78], [-10.9, 1.78, 12.31], [-8.74, -0.08, 12.55], [-12.83, -0.39, 13.07], [-10.64, -2.33, 13.33], [-11.13, -5.95, 13.56], [-12.71, -2.44, 13.56], [-7.8, -2.58, 13.78], [-8.68, 2.53, 14.13], [-9.25, -1.11, 14.3], [-7.63, -4.59, 14.37], [-9.73, -4.76, 14.59], [-10.71, 0.34, 14.83], [-7.78, -0.02, 15.31], [-12.61, -1.79, 15.57], [-9.68, -2.13, 16.09], [-7.45, -4.05, 16.41], [-11.12, -0.66, 16.6], [-9.55, -4.17, 16.6], [-11.66, -4.28, 16.93], [-12.62, 0.76, 17.09], [-6.03, -2.96, 17.36], [-7.58, 0.64, 17.35], [-9.59, 0.47, 17.61], [-7.46, -1.5, 17.77], [-11.64, -1.74, 18.3], [-9.43, -3.61, 18.58], [-5.3, -2.2, 31.14], [-5.24, 3.06, 30.43], [-7.75, 2.59, 30.19], [-4.84, 1.04, 29.08], [-7.4, 4.21, 28.17], [-4.47, 2.66, 27.25], [-6.93, 2.15, 26.8], [-3.94, 0.57, 25.97], [-6.53, 3.75, 24.89], [-3.58, 2.2, 24.07], [-6.02, 1.66, 23.6], [-4.61, -2.73, 22.82], [-5.67, 3.28, 21.7], [-5.85, -3.78, 20.96], [-5.19, 1.14, 20.39], [-6.94, 3.58, 19.57], [-9.99, 2.0, 31.14], [-6.78, 0.26, 30.43], [-9.28, -0.21, 30.19], [-6.38, -1.75, 29.08], [-8.94, 1.41, 28.17], [-6.01, -0.14, 27.25], [-8.47, -0.64, 26.8], [-5.48, -2.23, 25.97], [-8.07, 0.95, 24.89], [-5.11, -0.61, 24.08], [-7.56, -1.14, 23.56], [-9.34, 1.5, 22.77], [-7.23, 0.51, 21.7], [-10.48, 0.32, 20.83], [-6.64, -1.46, 20.18], [-8.48, 1.24, 19.7], [-11.53, -0.8, 31.14], [-8.32, -2.53, 30.43], [-10.82, -3.01, 30.19], [-7.92, -4.55, 29.08], [-10.48, -1.39, 28.17], [-7.55, -2.94, 27.25], [-10.01, -3.44, 26.8], [-10.17, 1.97, 25.97], [-9.61, -1.85, 24.89], [-6.68, -3.42, 24.08], [-9.14, -3.93, 23.53], [-10.83, -1.26, 22.73], [-8.74, -2.3, 21.64], [-12.19, -2.38, 20.96], [-8.21, -4.39, 20.43], [-9.43, -1.37, 19.32], [-2.22, 3.39, 31.14], [-9.86, -5.33, 30.43], [-1.51, 1.19, 30.19], [-12.62, -0.36, 29.08], [-12.02, -4.19, 28.17], [-9.09, -5.73, 27.25], [-0.69, 0.75, 26.8], [-11.71, -0.83, 25.97], [-11.15, -4.65, 24.89], [-11.38, 0.8, 24.07], [-10.65, -6.71, 23.49], [-1.56, 2.89, 22.73], [-10.34, -5.06, 21.51], [-2.77, 1.75, 20.78], [-13.01, -0.16, 20.01], [-11.66, -4.22, 19.42], [-3.76, 0.6, 31.14], [-3.7, 5.86, 30.43], [-3.05, -1.61, 30.19], [-3.3, 3.84, 29.08], [-2.71, 0.01, 28.17], [-2.93, 5.46, 27.25], [-5.39, 4.95, 26.8], [-2.4, 3.37, 25.97], [-1.83, -0.45, 24.89], [-12.89, -2.0, 24.05], [-4.48, 4.5, 23.54], [-3.06, 0.15, 22.76], [-4.14, 6.12, 21.56], [-4.26, -1.13, 20.99], [-3.7, 4.04, 20.28], [-2.44, -0.47, 19.52]], "largest_force_eV_per_A": 0.009}, "run_times": ["structure search with the learned potential PET-MAD and D3 (176 atoms): 507 s on 16 vCPUs (AMD EPYC).", "r²SCAN+rVV10 relaxation of a slab in our DFT code, 7 runs (80 to 176 atoms): 94 to 872 s each on 16 vCPUs (Intel Xeon).", "r²SCAN+rVV10 single point of a slab in our DFT code, 3 runs (176 atoms): 181 to 259 s each on 60 vCPUs (AMD EPYC).", "r²SCAN+rVV10 single point of a slab in our DFT code, 4 runs (80 to 96 atoms): 99 to 139 s each on 16 vCPUs (Intel Xeon)."]}